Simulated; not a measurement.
{"formula": "BaPd3As", "space_group": "P4/nmm", "property": "electric field gradients and quadrupole couplings", "method": {"name": "r²SCAN", "program": "dft", "known_error": "In our tests on 74 crystals, 83 quadrupole couplings of various elements lay typically 10% from the measured ones, and within 25% four times in five, though small ones can be far off."}, "notes": ["The gradients are for atoms at rest. Vzz is the tensor's principal value of largest size. A coupling is the size of eQVzz/h, for the isotope's tabulated quadrupole moment Q (Stone, IAEA, INDC(NDS)-0833, 2021). A site's number counts its element's sites in the structure's order."], "caution": "Some of these results are doubtful; see the notes after them.", "structure": {"origin_choice": 2, "cell": {"a": 6.196, "c": 5.412}, "sites": [["Ba", "2a", 0.75, 0.25, 0], ["Pd", "2c", 0.25, 0.25, 0.172], ["Pd", "4e", 0, 0, 0.5], ["As", "2c", 0.25, 0.25, 0.718]], "relaxed_in": "r²SCAN", "starting_structure": "a calculated one, made by putting other elements into a structure from the Materials Project or the Crystallography Open Database and relaxing it with the learned potential PET-OMat"}, "values": {"sites": {"Ba": {"Vzz_1e21_V_per_m2": -3.69, "asymmetry": 0.0, "isotope": "137Ba", "quadrupole_coupling_size_MHz": 21.0, "highest_NQR_line_MHz": 10.5}, "Pd1": {"Vzz_1e21_V_per_m2": null}, "Pd2": {"Vzz_1e21_V_per_m2": null}, "As": {"Vzz_1e21_V_per_m2": 2.46, "asymmetry": 0.0, "Vzz_axis": "along c (towards a neighbouring Pd)", "isotope": "75As", "quadrupole_coupling_size_MHz": 18.5, "highest_NQR_line_MHz": 9.25}}}, "ground_state": {"method": "r²SCAN", "program": "dft", "energy_above_hull_meV_per_atom": 30, "magnetic_order": "none"}, "notes_on_the_results": {"notes": ["In 10²¹ V/m², Vzz comes out as −8.43 (asymmetry 0.00) at Pd1 and −5.62 (asymmetry 0.60) at Pd2. That isn't given as a value, since it's what is left of large parts that cancel, on which our codes have disagreed.", "By Löwdin's projections, As's p orbital along the axis of Vzz holds 1.23 electrons, and the two across it 1.24 each on average. These counts move charge from anions to cations, so they compare only between sites with like neighbours, and to about 0.03 electron. In our tests an imbalance of under 0.2 electron followed the gradient poorly.", "At Ba, a coarser mesh of k-points may change the gradient by up to a quarter, or by 0.04 × 10²¹ V/m² where it is small.", "The remaining notes are on the crystal's structure and ground state.", "The crystal lies 30 meV per atom above another structure of this formula, one built by analogy with a form of BaPd₃P, in space group I4_1md."]}, "run_times": {"this_property": ["r²SCAN single point with electric field gradients (10 atoms, 1,936 k-points): 22 s on 16 vCPUs (AMD EPYC).", "r²SCAN single point with electric field gradients (10 atoms, 896 k-points): 36 s on 4 vCPUs (AMD EPYC).", "r²SCAN single point (10 atoms, 432 k-points): 35 s on 4 vCPUs (AMD EPYC).", "Together these used 11 vCPU-minutes."]}}